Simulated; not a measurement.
{"formula": "Ni5AuAl6", "space_group": "Cmmm", "property": "optical response and colour of a metal", "method": {"name": "r²SCAN", "program": "dft", "known_error": "In our tests on 21 metals, its reflectance near 633 nm missed the measured one by 4 percentage points in the median, but by 19 to 28 in copper, TiN and AuAl₂, and in an earlier test by 38 in VN."}, "notes": ["The spectrum is that of independent particles, without local fields or spin–orbit coupling. The free electrons' damping isn't calculated, but taken as 0.1 eV. The transitions between bands are smeared by 0.1 eV, and their lifetimes, which would smooth peaks and dips, are left out.", "A reflectance is a flat surface's at normal incidence, and the colour is that of its mirror reflection in daylight. They and ε are means over polarisations. The film is free-standing and has that mean ε, and the sunlight is AM1.5G. The sphere is far smaller than the wavelength, and a value for a range is a mean over photon energy. The dip is the lowest clear local minimum from 390 to 750 nm, and its place is only rough.", "The lowest plasmon is taken as the first energy at which ε₁ rises through zero with an ε₂ under 2, or under 5 if that zero is sharp. The strongest peak of energy loss can lie far higher. Over 8 eV ε₁ often grazes zero, so the plasmon can be many eV wide, and another zero could have counted. Its energy hasn't been tested against measurement."], "values": {"unscreened_plasma_energy_of_free_electrons_eV": 6.84, "least_unscreened_plasma_energy_over_polarisations_eV": 6.73, "polarisation_of_plasmon_and_onset": "none, as they are those of the mean ε", "lowest_plasmon_eV": 18.5, "interband_onset_eV": null, "reflectance_percent": {"450 nm": 54, "550 nm": 47, "633 nm": 36, "650 nm": 34}, "permittivity_at_633_nm": {"ε1": 4.7, "ε2": 9.7}, "dip_in_reflectance": {"wavelength_nm": 670, "reflectance_percent": 33}, "interband_ε2": {"0.5 eV": 18, "0.75 eV": 4.5, "1 eV": 2.4, "1.25 eV": 2.0, "1.5 eV": 3.9, "2 eV": 9.9, "3 eV": 9.8, "5 eV": 8.9}, "colour_CIELAB": {"L*": 73, "a*": -6, "b*": -9, "C*": 11}, "sunlight_absorbed_by_an_opaque_piece_percent": 37, "daylight_through_a_10_nm_film_percent": 29, "width_of_hyperbolic_range_eV": 0.0, "absorption_of_a_small_sphere_in_water_um2_per_um3": {"400 to 700 nm": 18, "700 to 1350 nm": 11}, "mean_interband_ε2_from_800_to_2500_nm": 4.3}, "structure": {"cell": {"a": 4.112, "b": 12.361, "c": 5.882}, "sites": [["Ni", "2a", 0, 0, 0], ["Ni", "4i", 0, 0.3366, 0], ["Ni", "4j", 0, 0.332, 0.5], ["Au", "2d", 0, 0, 0.5], ["Al", "4l", 0, 0.5, 0.2325], ["Al", "8n", 0, 0.1733, 0.2414]], "relaxed_in": "r²SCAN", "starting_structure": "a calculated one from the Alexandria database"}, "ground_state": {"method": "r²SCAN", "program": "dft", "energy_above_hull_meV_per_atom": 47, "magnetic_order": "none"}, "notes_on_the_results": {"notes": ["The free electrons' plasma energy is 6.84 eV (7.0 along a, 6.7 along b and 6.8 along c). The mean ε₁ first rises through zero at 1.74 eV, but with an ε₂ of 6.8 that is too damped to count as a plasmon. The lowest zero that is sharp, or has little loss, is the plasmon at 18.50 eV.", "Up to 8 eV, the mean ε₂ of the transitions between bands has local peaks of 18 at 2.5 eV and 10 at 4.2 eV. It is already over 1 at 0.3 eV, the lowest energy that is looked at, so no onset is given. A clear window, in which it stays under 1 just above the plasmon, is looked for only where the plasmon lies under 5 eV.", "At 633 nm, depending on the polarisation, it reflects 33% along a, 36% along b and 38% along c, a contrast of 5 points.", "Between 0.5 and 5 eV, a small sphere of it in water absorbs with its most prominent peak at 1.61 eV, where its cross-section for each volume is 29 μm² per μm³ and ε is −4.3 + 5.6i for the polarisation that absorbs most. By 5 eV that cross-section has risen further, to 49. The sphere's plasmon needs ε₁ near −3.5 and a small ε₂.", "From 5.61 eV to 5.77 eV, ε₁ is negative for one polarisation and positive for another, and that is the widest of several such stretches. But to count as hyperbolic it has to be larger in size than ε₂ in both, and no such range is 0.05 eV wide. Within that stretch it comes nearest at 5.72 eV, where ε is 0.44 + 10i along a, −0.43 + 9.6i along b and −0.32 + 10i along c.", "The remaining notes are on the crystal's structure and ground state.", "The crystal's relaxation began in space group P2/m with 12 atoms in the primitive cell, and ended within 0.03 Å of the higher symmetry of space group Cmmm."]}, "run_times": {"this_property": ["r²SCAN single point with independent-particle optics (12 atoms, 384 k-points, 139 bands, k·p interpolation between the k-points): 2.6 min on 4 vCPUs (AMD EPYC)."]}}